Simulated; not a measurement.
{"formula": "SrCdPF", "space_group": "P4/nmm", "property": "effective masses", "method": {"name": "r²SCAN without spin–orbit coupling or phonons, as the bare bands' conductivity masses, averaged over each edge's carriers at 300 K", "program": "The DFT code and BoltzTraP2 26.3.1", "known_error": "In our tests against HSE06 with spin–orbit coupling, r²SCAN's mean masses were 8% off for the electrons of 12 semiconductors and 13% off for the holes of nine, which were mostly too light."}, "notes": ["A carrier's mass is the harmonic mean over directions.", "The distance to the next band is the least at one k-point, among the states within 0.1 eV of the edge.", "Spin–orbit coupling splits a degenerate valence top, and can make the holes' density-of-states mass lighter.", "Values are capped at 50 mₑ. A heavier mass is only rough, and the interpolation's noise can make it far too light.", "The remaining notes are on the crystal's structure and ground state.", "The gap in r²SCAN is typically 20 to 30% too narrow, by our tests."], "values": {"electron_mass_mₑ": 0.29, "electron_masses_by_direction_mₑ": {"in the ab plane": 0.24, "along c": 0.43}, "electron_density_of_states_mass_mₑ": 0.28, "effective_density_of_conduction_states_at_300_K_per_cm3": 3.7e+18, "conduction_bottom_at": "Γ", "distance_to_the_next_conduction_band_eV": 0.23, "hole_mass_mₑ": 0.6, "hole_masses_by_direction_mₑ": {"in the ab plane": 0.4, "along c": "over 50"}, "hole_density_of_states_mass_mₑ": 3.5, "effective_density_of_valence_states_at_300_K_per_cm3": 1.6e+20, "valence_top_at": "Γ", "distance_to_the_next_valence_band_eV": 0.0}, "structure": {"origin_choice": 2, "cell": {"a": 4.219, "c": 9.098}, "sites": [["Sr", "2c", 0.25, 0.25, 0.3532], ["Cd", "2a", 0.75, 0.25, 0], ["P", "2c", 0.25, 0.25, 0.8163], ["F", "2b", 0.75, 0.25, 0.5]], "relaxed_in": "r²SCAN", "starting_structure": "a calculated one from the Alexandria database"}, "ground_state": {"method": "r²SCAN", "program": "dft", "energy_above_hull_meV_per_atom": 39, "magnetic_order": "none"}, "notes_on_the_results": {"notes": ["Holes, whose edge lies at Γ: 0.40 mₑ in the ab plane and 81 along c, with a harmonic mean of 0.60. Their density-of-states mass, with all bands and valleys, is 3.48 mₑ. Two bands meet at the edge, to within 5 meV."]}, "run_times": {"this_property": ["r²SCAN single point with band energies, 3 runs (8 atoms, 64 k-points): from 6 s (bands at 1 k-point) to 18 s (bands at 40 k-points) on 4 vCPUs (Intel Xeon), summing to 35 s.", "r²SCAN single point with band energies, 4 runs (8 atoms, 64 k-points): from 5 s (bands at 250 k-points) to 9 s (bands at 249 k-points) on 16 vCPUs (Intel Xeon), summing to 29 s.", "BoltzTraP2, band interpolation and Boltzmann transport (8 atoms, 4 bands, 626 irreducible k-points): 15 s on 4 vCPUs (Intel Xeon).", "Together these used 11 vCPU-minutes."]}}